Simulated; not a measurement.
{"material": "amorphous SiO₂/largely crystalline HfO₂ with an oxide layer of B, at 3.6×10¹⁴ cations/cm²", "family": "thinner and thicker dipole layers between amorphous silica and largely crystalline hafnia", "design": {"dopant": "B", "codopant": null, "share": 50, "cations": 4}, "added_cations_1e14_per_cm2": {"B": 3.63}, "method": "Learned potentials made this structure. NEP89 quenched the two films, and PET-MAD relaxed them, and then, with every mass set to 25 u, melted the middle of the stack at 5000 K, held it at 3200 K for 4.5 ps, cooled it to 1400 K in 9 ps and then to 100 K, and relaxed it. r²SCAN at 500 eV (PAW, Γ point, dipole correction) then relaxed it for up to 12 steps, towards 0.12 eV/Å. Atoms tagged 0 stayed where the potentials put them, and those tagged 2 moved as one body. The undoped stacks' and crystalline oxides' values were calculated beforehand in the DFT code, with the same PAW files. A threshold shift is the vacuum step of a blank, which is the same stack with a layer of HfO₂, less this stack's. The blank's layer has as many cations as this one. What HSE06 adds to the blank is taken from a blank with eight. No cell was tested for whether bonds still join the silica to the hafnia.", "check_against_measurements": "At this dose the method failed its check. With La, Al and Y, mean shifts from the blank were 0.165 V off, where predicting no shift gives 0.166, though the three came out in the measured order. From the stack with no layer, which wasn't the check's zero, they were 0.05 V off. The measured values were interpolated or scaled from other doses, and the other elements and quantities are unchecked at this one. No measured shift was compared for B.", "limits": "There is no silicon channel, gate metal or fixed charge, and the layer was put at the interface by hand. The potentials have no explicit long-range electrostatics. PET-MAD's energies favour large dipoles more than r²SCAN's do, so it probably exaggerates differences between layers. The slab's free faces can set its gap. The melt's height is fixed by an assumed volume for each oxide, which the added thickness mostly repeats.", "note": "This is one small glass. Its step scatters from glass to glass by 0.6 to 1.2 V, depending on the layer, so only the mean of many is a prediction. A state's shares are as the DFT code divides it among the atoms, and another division would give other shares.", "zero_of_the_shifts": "The blank only adds HfO₂ to HfO₂, which should shift nothing, yet its vacuum step lies 0.21 ± 0.05 V from that of the stack with no layer, for an unknown cause. So the zero of these shifts is unsure by about that much, and those from the blank were mostly more negative than the measured ones. This layer's mean shift is negative from the blank and positive from the stack with no layer, so the calculation doesn't show which way it moves a threshold.", "threshold_shift_of_all_cells_V": {"mean": -0.098, "standard_error": 0.08, "cells": 127, "mean_from_the_stack_with_no_layer": 0.111}, "r2SCAN": {"vacuum_step_hafnia_less_silica_eV": -0.229, "slab_gap_eV": 4.218, "highest_filled_state_shares": {"O": 0.95, "Si": 0.0, "Hf": 0.04, "B": 0.0}, "lowest_empty_state_shares": {"O": 0.64, "Si": 0.33, "Hf": 0.03, "B": 0.0}, "threshold_shift_V": -1.021, "largest_force_left_eV_per_angstrom": 0.305, "dopants": {"B": {"effective_coordination_number": 2.77, "oxygen_bond_angstrom": 1.356, "share_of_its_oxygens_on_Si": 0.55, "share_of_its_oxygens_on_Hf": 0.45}}, "Si_O_Si_bridges": 43, "oxygens_on_one_Si": 10, "O_O_bonds": 0}, "structure_from_the_learned_potentials": {"cell_angstrom": [10.5, 10.5, 28.0], "elements": "O O Si O O O O O O Si Si Si Si O O Si O Si O O O Si Si O O Si O O Si O O O O Si O Si Si O O Si O O O O O O O O Si O O O Si O O O O Si Si Si Si O Si Si O O O O O Si O O Hf O O Hf O Hf Hf O O O Hf Hf O O Hf O Hf O Hf O O O Hf O Hf O O O O O Hf O O O O O O O O O O O O O O O O Hf O O Hf Hf O O O Hf O O Hf Hf O O O Hf O O Hf Hf O Hf Hf Hf B O O O O O O B B B", "tags": "1100100101001000111011101110101010011110011010010110010101100001001110102121212121212111222222121111122122221112111121111112112222112222122121221111111111", "positions_angstrom": [[0.662, 3.059, 13.633], [5.807, 7.439, 11.243], [0.344, 5.976, 6.414], [9.718, 9.804, 5.602], [4.376, 2.98, 10.741], [4.152, 6.838, 8.101], [7.251, 0.693, 5.487], [10.009, 4.666, 11.564], [0.529, 8.757, 7.721], [6.432, 8.905, 11.174], [0.458, 9.596, 9.093], [3.5, 6.407, 6.674], [5.715, 4.184, 13.882], [6.832, 5.11, 6.964], [0.654, 3.058, 8.146], [5.507, 4.121, 6.832], [6.666, 10.025, 10.002], [9.457, 8.678, 11.477], [8.284, 5.521, 9.45], [6.113, 8.684, 8.106], [3.0, 1.812, 8.647], [5.6, 3.625, 9.894], [8.95, 5.746, 10.957], [4.323, 5.068, 6.217], [10.068, 9.353, 12.781], [3.098, 9.519, 10.884], [6.486, 3.36, 12.73], [5.189, 3.599, 8.34], [1.4, 1.971, 8.982], [5.562, 2.706, 5.96], [9.058, 4.49, 14.043], [8.28, 10.356, 7.69], [6.952, 0.944, 12.162], [6.818, 10.139, 8.373], [4.544, 0.043, 5.57], [3.278, 1.949, 10.271], [4.445, 1.541, 15.18], [5.7, 9.604, 12.557], [9.669, 9.415, 10.03], [5.759, 1.071, 6.124], [3.595, 9.379, 7.721], [5.153, 5.455, 12.991], [6.973, 2.815, 10.288], [9.48, 6.137, 7.344], [2.902, 1.657, 15.508], [8.721, 3.647, 7.694], [3.735, 7.748, 5.712], [1.697, 9.257, 10.159], [0.486, 8.895, 6.087], [1.694, 2.31, 10.569], [9.775, 7.13, 11.099], [1.92, 6.02, 6.892], [4.563, 8.34, 8.525], [8.953, 2.497, 12.223], [1.916, 9.595, 5.642], [7.645, 5.749, 11.936], [0.292, 7.362, 5.518], [6.054, 5.922, 11.699], [7.408, 2.434, 11.824], [8.717, 0.44, 6.218], [3.476, 9.358, 6.092], [0.119, 4.393, 5.935], [10.071, 3.192, 6.929], [9.892, 3.677, 12.877], [9.642, 1.796, 6.217], [0.574, 0.648, 8.717], [4.22, 8.685, 10.064], [3.668, 0.531, 10.879], [5.621, 5.144, 10.364], [8.234, 5.179, 7.831], [7.874, 8.728, 11.803], [5.866, 0.78, 7.72], [6.615, 5.928, 20.987], [9.012, 2.804, 17.852], [4.866, 7.042, 20.696], [6.515, 7.157, 17.366], [6.614, 4.555, 22.459], [4.742, 4.528, 18.36], [1.368, 3.265, 22.087], [10.145, 7.898, 15.168], [3.117, 4.556, 22.458], [6.715, 0.632, 18.729], [8.366, 8.515, 22.082], [1.31, 10.186, 18.322], [1.369, 9.77, 20.5], [4.478, 0.424, 13.957], [8.245, 4.485, 18.44], [6.395, 3.399, 17.947], [3.115, 5.928, 20.984], [3.116, 9.805, 22.459], [10.116, 0.682, 20.983], [10.116, 4.558, 22.459], [3.116, 2.115, 22.513], [6.616, 7.365, 22.512], [9.382, 9.63, 14.691], [1.368, 4.519, 20.503], [9.818, 7.102, 16.885], [10.146, 5.17, 18.815], [7.947, 2.791, 15.296], [5.353, 1.004, 16.442], [6.588, 8.612, 18.759], [8.364, 4.52, 20.504], [8.366, 3.264, 22.086], [1.183, 6.298, 16.969], [10.116, 2.116, 22.511], [3.115, 7.364, 22.509], [4.866, 1.793, 20.696], [10.116, 7.368, 22.51], [1.112, 1.661, 17.533], [4.837, 8.436, 16.98], [0.985, 4.03, 16.424], [8.364, 9.769, 20.499], [2.214, 8.802, 17.27], [8.513, 0.235, 16.655], [3.23, 0.304, 18.862], [3.012, 3.54, 18.363], [8.366, 7.044, 20.695], [3.348, 6.15, 18.823], [6.554, 5.795, 18.931], [7.418, 1.851, 16.968], [3.332, 9.27, 12.5], [8.23, 5.82, 16.954], [1.059, 2.137, 15.408], [6.616, 0.679, 20.986], [10.167, 8.514, 18.242], [8.047, 8.295, 16.694], [10.115, 9.808, 22.452], [1.367, 8.515, 22.083], [4.866, 9.766, 20.502], [1.368, 1.796, 20.696], [8.433, 9.63, 18.341], [3.2, 7.052, 17.059], [4.867, 4.517, 20.501], [6.617, 2.115, 22.512], [6.617, 9.806, 22.458], [4.866, 8.512, 22.085], [2.803, 5.512, 15.614], [8.366, 1.796, 20.695], [3.116, 0.679, 20.987], [1.072, 3.477, 18.448], [1.366, 7.045, 20.694], [5.039, 10.023, 18.249], [10.115, 5.93, 20.987], [4.867, 3.264, 22.085], [6.838, 10.497, 13.089], [7.468, 10.183, 14.172], [9.993, 0.397, 18.991], [6.844, 4.826, 14.845], [5.005, 5.857, 16.855], [0.225, 0.438, 15.091], [4.865, 3.044, 14.665], [1.653, 5.238, 16.207], [7.992, 4.042, 14.769], [4.391, 9.956, 13.041]]}, "structure_after_r2SCAN": {"cell_angstrom": [10.5, 10.5, 28.0], "elements": "O O Si O O O O O O Si Si Si Si O O Si O Si O O O Si Si O O Si O O Si O O O O Si O Si Si O O Si O O O O O O O O Si O O O Si O O O O Si Si Si Si O Si Si O O O O O Si O O Hf O O Hf O Hf Hf O O O Hf Hf O O Hf O Hf O Hf O O O Hf O Hf O O O O O Hf O O O O O O O O O O O O O O O O Hf O O Hf Hf O O O Hf O O Hf Hf O O O Hf O O Hf Hf O Hf Hf Hf B O O O O O O B B B", "tags": "1100100101001000111011101110101010011110011010010110010101100001001110102121212121212111222222121111122122221112111121111112112222112222122121221111111111", "positions_angstrom": [[0.647, 2.782, 13.35], [5.955, 7.413, 10.95], [0.344, 5.976, 6.414], [9.718, 9.804, 5.602], [4.326, 3.044, 10.738], [4.152, 6.838, 8.101], [7.251, 0.693, 5.487], [10.134, 4.624, 11.38], [0.529, 8.757, 7.721], [6.53, 8.886, 11.122], [0.458, 9.596, 9.093], [3.5, 6.407, 6.674], [5.794, 4.234, 13.666], [6.832, 5.11, 6.964], [0.654, 3.058, 8.146], [5.507, 4.121, 6.832], [6.713, 10.052, 10.0], [9.54, 8.692, 11.514], [8.36, 5.558, 9.432], [6.113, 8.684, 8.106], [2.996, 1.821, 8.657], [5.608, 3.544, 9.878], [9.082, 5.777, 10.912], [4.323, 5.068, 6.217], [10.12, 9.424, 12.805], [3.104, 9.534, 10.876], [6.539, 3.403, 12.489], [5.189, 3.599, 8.34], [1.394, 1.97, 8.982], [5.562, 2.706, 5.96], [9.164, 4.364, 13.788], [8.28, 10.356, 7.69], [7.013, 0.905, 12.305], [6.818, 10.139, 8.373], [4.544, 0.043, 5.57], [3.258, 1.972, 10.285], [4.452, 1.666, 14.932], [5.758, 9.503, 12.514], [9.685, 9.411, 10.042], [5.759, 1.071, 6.124], [3.595, 9.379, 7.721], [5.28, 5.546, 12.833], [6.875, 2.556, 10.17], [9.48, 6.137, 7.344], [2.905, 1.692, 15.244], [8.721, 3.647, 7.694], [3.735, 7.748, 5.712], [1.702, 9.265, 10.154], [0.486, 8.895, 6.087], [1.671, 2.312, 10.566], [9.921, 7.148, 11.131], [1.92, 6.02, 6.892], [4.563, 8.34, 8.525], [8.977, 2.455, 11.874], [1.916, 9.595, 5.642], [7.786, 5.81, 11.896], [0.292, 7.362, 5.518], [6.216, 5.94, 11.549], [7.404, 2.318, 11.701], [8.717, 0.44, 6.218], [3.476, 9.358, 6.092], [0.119, 4.393, 5.935], [10.071, 3.192, 6.929], [9.957, 3.543, 12.605], [9.642, 1.796, 6.217], [0.574, 0.648, 8.717], [4.214, 8.699, 10.054], [3.671, 0.55, 10.87], [5.826, 5.063, 10.273], [8.234, 5.179, 7.831], [7.949, 8.686, 11.777], [5.866, 0.78, 7.72], [6.702, 6.362, 20.62], [9.039, 3.241, 17.268], [4.953, 7.475, 20.329], [6.654, 7.534, 16.939], [6.701, 4.989, 22.092], [4.89, 4.967, 18.011], [1.455, 3.698, 21.72], [10.512, 7.953, 15.122], [3.204, 4.989, 22.091], [6.78, 0.987, 18.42], [8.453, 8.948, 21.716], [1.36, 10.584, 17.87], [1.456, 10.203, 20.134], [4.582, 0.476, 13.796], [8.262, 4.823, 18.072], [6.474, 3.74, 17.654], [3.202, 6.362, 20.618], [3.202, 10.239, 22.092], [10.203, 1.115, 20.616], [10.203, 4.991, 22.093], [3.203, 2.548, 22.147], [6.703, 7.798, 22.145], [9.538, 9.62, 14.8], [1.454, 4.953, 20.137], [10.064, 7.256, 16.87], [10.148, 5.677, 18.456], [7.902, 2.622, 14.798], [5.392, 1.26, 16.201], [6.71, 8.952, 18.348], [8.451, 4.953, 20.138], [8.453, 3.698, 21.72], [1.435, 6.227, 16.865], [10.203, 2.55, 22.144], [3.202, 7.798, 22.143], [4.953, 2.227, 20.33], [10.203, 7.801, 22.144], [1.187, 2.27, 17.328], [4.94, 8.801, 16.602], [1.283, 4.286, 15.728], [8.451, 10.203, 20.132], [2.265, 9.024, 17.025], [8.506, 0.512, 16.383], [3.286, 0.665, 18.449], [3.205, 3.966, 17.92], [8.452, 7.478, 20.329], [3.521, 6.566, 18.458], [6.644, 6.221, 18.544], [7.453, 2.135, 16.685], [3.369, 9.27, 12.479], [8.324, 6.157, 16.613], [1.076, 2.227, 15.265], [6.703, 1.112, 20.62], [10.292, 8.822, 18.071], [8.368, 8.572, 16.391], [10.202, 10.241, 22.086], [1.454, 8.948, 21.716], [4.953, 10.2, 20.135], [1.454, 2.23, 20.33], [8.567, 9.943, 18.067], [3.321, 7.426, 16.66], [4.954, 4.951, 20.135], [6.704, 2.548, 22.146], [6.704, 10.239, 22.091], [4.954, 8.946, 21.719], [2.802, 6.164, 15.03], [8.453, 2.229, 20.329], [3.203, 1.112, 20.621], [1.3, 4.167, 17.947], [1.453, 7.478, 20.328], [5.105, 10.364, 17.925], [10.202, 6.363, 20.621], [4.954, 3.697, 21.718], [6.924, 10.363, 13.128], [7.557, 9.91, 14.146], [10.077, 0.789, 18.598], [6.97, 4.763, 14.642], [5.14, 6.212, 16.428], [0.434, 0.364, 15.545], [4.81, 3.164, 14.373], [1.842, 5.547, 15.687], [8.061, 3.918, 14.442], [4.46, 9.946, 12.958]]}, "run_times": ["melt and quench of 2 cells with the learned potential PET-MAD, 64 runs (154 atoms): 2,157 to 5,452 s each on 4 vCPUs (AMD EPYC, Intel Xeon).", "r²SCAN relaxation, 128 runs (154 atoms): 102 to 802 s each on 16 vCPUs (AMD EPYC, Intel Xeon).", "HSE06 single point, 4 runs (154 atoms): 323 to 417 s each on 16 vCPUs (AMD EPYC)."]}